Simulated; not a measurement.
{"formula": "Zr2Rh5As", "space_group": "Pbam", "property": "optical response and colour of a metal", "method": {"name": "r²SCAN", "program": "dft", "known_error": "In our tests on 21 metals, its reflectance near 633 nm missed the measured one by 4 percentage points in the median, but by 19 to 28 in copper, TiN and AuAl₂, and in an earlier test by 38 in VN."}, "notes": ["The spectrum is that of independent particles, without local fields or spin–orbit coupling. The free electrons' damping isn't calculated, but taken as 0.1 eV. The transitions between bands are smeared by 0.1 eV, and their lifetimes, which would smooth peaks and dips, are left out.", "A reflectance is a flat surface's at normal incidence, and the colour is that of its mirror reflection in daylight. They and ε are means over polarisations. The film is free-standing and has that mean ε, and the sunlight is AM1.5G. The sphere is far smaller than the wavelength, and a value for a range is a mean over photon energy. The dip is the lowest clear local minimum from 390 to 750 nm, and its place is only rough."], "caution": "Some of these results are doubtful; see the notes after them.", "values": {"unscreened_plasma_energy_of_free_electrons_eV": null, "polarisation_of_plasmon_and_onset": "none, as they are those of the mean ε", "lowest_plasmon_eV": null, "interband_onset_eV": null, "reflectance_percent": {"450 nm": 53, "550 nm": 55, "633 nm": 55, "650 nm": 55}, "permittivity_at_633_nm": {"ε1": 13, "ε2": 28}, "dip_in_reflectance": {"wavelength_nm": 420, "reflectance_percent": 52}, "interband_ε2": {"0.5 eV": 57, "0.75 eV": 38, "1 eV": 30, "1.25 eV": 34, "1.5 eV": 31, "2 eV": 28, "3 eV": 23, "5 eV": 14}, "colour_CIELAB": {"L*": 79, "a*": -1, "b*": 2, "C*": 2}, "sunlight_absorbed_by_an_opaque_piece_percent": 44, "daylight_through_a_10_nm_film_percent": 15, "width_of_hyperbolic_range_eV": 0.0, "absorption_of_a_small_sphere_in_water_um2_per_um3": {"400 to 700 nm": 8.6, "700 to 1350 nm": 2.9}, "mean_interband_ε2_from_800_to_2500_nm": 37}, "structure": {"cell": {"a": 5.601, "b": 10.888, "c": 4.017}, "sites": [["Zr", "4g", 0.1785, 0.1421, 0], ["Rh", "2b", 0, 0, 0.5], ["Rh", "4g", 0.1885, 0.3939, 0], ["Rh", "4h", 0.0655, 0.7441, 0.5], ["As", "2d", 0, 0.5, 0.5]], "relaxed_in": "r²SCAN", "starting_structure": "a guess, made by putting other elements into another crystal's structure, and relaxing or resizing it with learned potentials"}, "ground_state": {"method": "r²SCAN", "program": "dft", "energy_above_hull_meV_per_atom": 0, "magnetic_order": "none"}, "notes_on_the_results": {"notes": ["In this method it is a semimetal, whose few free carriers depend on how the Fermi level is smeared. Their plasma energy comes out about 0.8 eV (0.7 along a, 0.7 along b and 0.9 along c), which is too rough to count as a value, and the plasmon gets none either.", "Up to 8 eV, the mean ε₂ of the transitions between bands has a local peak of 57 at 0.5 eV. It is already over 1 at 0.3 eV, the lowest energy that is looked at, so no onset is given.", "At 633 nm, depending on the polarisation, it reflects 57% along a, 56% along b and 52% along c, a contrast of 5 points.", "The absorption of a small sphere of it in water has no strong, clear peak between 0.5 and 5 eV, but rises to 37 μm² per μm³ by 5 eV. The sphere's plasmon needs ε₁ near −3.5 and a small ε₂.", "From 3.55 eV to 3.94 eV, ε₁ is negative for one polarisation and positive for another. But to count as hyperbolic it has to be larger in size than ε₂ in both, and no such range is 0.05 eV wide. Within that stretch it comes nearest at 3.66 eV, where ε is 3.3 + 21i along a, 1.2 + 21i along b and −4.6 + 28i along c.", "The remaining notes are on the crystal's structure and ground state.", "The ground state's bands, in r²SCAN, touch or overlap only slightly, and that functional can close a real gap."]}, "run_times": {"this_property": ["r²SCAN single point with independent-particle optics (16 atoms, 240 k-points, 120-point k-mesh for the optics, 270 bands, k·p interpolation between the k-points): 4.9 min on 4 vCPUs (AMD EPYC)."]}}